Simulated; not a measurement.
{"material": "amorphous SiO₂/largely crystalline HfO₂ with an oxide layer of 75% Be and 25% Ge", "family": "dipole layers between amorphous silica and largely crystalline hafnia", "design": {"dopant": "Be", "codopant": "Ge", "share": 25}, "added_cations_1e14_per_cm2": {"Be": 5.44, "Ge": 1.81}, "method": "Learned potentials made this structure. NEP89 quenched the two films, and PET-MAD relaxed them, and then, with every mass set to 25 u, melted the middle of the stack at 5000 K, held it at 3200 K for 4.5 ps, cooled it to 1400 K in 9 ps and then to 100 K, and relaxed it. r²SCAN at 500 eV (PAW, Γ point, dipole correction) then relaxed it for up to 12 steps, towards 0.12 eV/Å. Atoms tagged 0 stayed where the potentials put them, and those tagged 2 moved as one body. The undoped stacks' and crystalline oxides' values were calculated beforehand in the DFT code, with the same PAW files. A threshold shift is the vacuum step of a blank, which is the same stack with a layer of HfO₂, less this stack's.", "check_against_measurements": "This method missed its check: for six elements, differences between mean shifts were 0.32 V off, where 0.25 was allowed and predicting no change gives 0.44. That supports a large change's direction, and not its size. The other quantities are unchecked. No measured shift was compared for Be. No measured shift was compared for Ge.", "limits": "There is no silicon channel, gate metal or fixed charge, and the layer was put at the interface by hand. The potentials have no explicit long-range electrostatics. PET-MAD's energies favour large dipoles more than r²SCAN's do, so it probably exaggerates differences between layers. The slab's free faces can set its gap. The melt's height is fixed by an assumed volume for each oxide, which the added thickness mostly repeats.", "note": "This is one small glass. Its step scatters from glass to glass by 0.6 to 1.2 V, depending on the layer, so only the mean of many is a prediction. A state's shares are as the DFT code divides it among the atoms, and another division would give other shares.", "zero_of_the_shifts": "The blank only adds HfO₂ to HfO₂, which should shift nothing, yet its vacuum step lies 0.26 ± 0.05 V from that of the stack with no layer, for an unknown cause. So the zero of these shifts is unsure by about that much, and those from the blank were mostly more negative than the measured ones.", "threshold_shift_of_all_cells_V": {"mean": 0.095, "standard_error": 0.079, "cells": 124, "mean_from_the_stack_with_no_layer": 0.355}, "r2SCAN": {"vacuum_step_hafnia_less_silica_eV": -2.591, "slab_gap_eV": 3.815, "highest_filled_state_shares": {"Si": 0.04, "O": 0.95, "Hf": 0.0, "Be": 0.0, "Ge": 0.0}, "lowest_empty_state_shares": {"Si": 0.01, "O": 0.47, "Hf": 0.44, "Be": 0.0, "Ge": 0.09}, "threshold_shift_V": 0.796, "largest_force_left_eV_per_angstrom": 0.11, "dopants": {"Be": {"effective_coordination_number": 3.0, "oxygen_bond_angstrom": 1.584, "share_of_its_oxygens_on_Si": 0.62, "share_of_its_oxygens_on_Hf": 0.31}, "Ge": {"effective_coordination_number": 4.43, "oxygen_bond_angstrom": 1.789, "share_of_its_oxygens_on_Si": 0.0, "share_of_its_oxygens_on_Hf": 0.88}}, "Si_O_Si_bridges": 42, "oxygens_on_one_Si": 12, "O_O_bonds": 0}, "structure_from_the_learned_potentials": {"cell_angstrom": [10.5, 10.5, 28.0], "elements": "Si O O Si O O Si O O O O O O O O O O O Si Si O Si O O O O Si Si O O Si O O Si Si O Si O Si Si O O O O Si Si O O O O O O O Si Si O O O Si Si Si O O Si O O O Si O O O Si O O O O Hf O O O O Hf O O O O Hf O O O O O O Hf O Hf O O Hf O O O O Hf Hf Hf Hf Hf O Hf Hf Hf Hf O Hf Hf Hf O Hf O O O O Hf O Hf O O O O O O O O O O Hf O O Hf O Hf O O O O Be O O O Be O O O Be Be Ge O O Be Ge Be", "tags": "001001101000110110010000100110111011001001111000011011011100100101110101111211211112112222121222212212221121211121221122111221112212122211222112111111111111111111", "positions_angstrom": [[9.808, 4.388, 6.076], [6.827, 3.411, 7.87], [9.119, 6.639, 12.031], [0.954, 9.727, 6.524], [6.502, 7.398, 5.528], [4.963, 6.628, 9.885], [2.998, 4.505, 9.254], [2.878, 5.903, 8.432], [8.338, 7.689, 9.841], [0.759, 0.532, 5.538], [5.803, 4.938, 6.08], [9.678, 7.114, 7.532], [5.472, 5.507, 12.304], [5.236, 9.979, 10.79], [9.866, 4.404, 7.691], [3.021, 8.286, 9.419], [3.595, 1.445, 11.651], [4.779, 7.23, 7.365], [6.358, 0.833, 6.512], [4.468, 10.402, 14.749], [8.28, 4.0, 5.682], [10.03, 7.358, 5.969], [0.396, 3.266, 5.584], [7.738, 0.859, 7.411], [6.464, 4.093, 10.432], [0.888, 8.255, 5.843], [6.811, 3.658, 6.274], [0.09, 6.329, 11.347], [2.359, 9.715, 11.588], [4.859, 0.7, 7.228], [0.019, 4.197, 9.145], [3.438, 7.303, 11.855], [5.694, 2.799, 12.674], [3.263, 0.778, 7.662], [5.825, 3.302, 9.161], [3.337, 4.838, 10.825], [3.914, 7.117, 8.708], [10.159, 9.804, 7.546], [4.522, 0.8, 10.303], [6.037, 6.415, 6.723], [4.265, 3.652, 8.689], [8.045, 0.398, 16.81], [5.667, 1.795, 9.764], [1.592, 3.741, 9.088], [4.335, 6.061, 11.288], [0.844, 1.93, 6.389], [7.196, 6.24, 7.882], [6.655, 10.052, 5.531], [10.175, 5.834, 5.402], [0.856, 1.318, 10.943], [10.429, 5.597, 9.928], [2.39, 1.992, 6.952], [0.918, 7.693, 11.044], [2.03, 0.754, 11.873], [7.415, 8.677, 5.925], [3.493, 9.118, 14.794], [9.694, 3.138, 10.02], [3.286, 0.769, 9.265], [9.21, 0.554, 8.058], [8.287, 7.394, 8.3], [9.76, 1.704, 10.757], [6.299, 2.237, 5.667], [8.869, 8.301, 5.281], [2.436, 8.241, 10.959], [10.222, 1.77, 7.588], [7.306, 4.472, 16.445], [3.572, 1.29, 14.92], [6.358, 4.13, 12.079], [7.6, 8.695, 7.568], [9.124, 0.622, 9.688], [2.43, 9.941, 7.192], [1.994, 1.74, 14.786], [6.149, 5.421, 18.802], [1.853, 3.329, 14.605], [5.642, 10.34, 15.819], [6.23, 8.994, 22.708], [8.049, 1.356, 18.587], [2.29, 3.054, 18.27], [2.732, 8.996, 22.71], [9.587, 5.189, 19.161], [2.753, 5.492, 19.061], [9.485, 7.61, 15.543], [6.41, 7.862, 18.912], [4.477, 6.591, 20.705], [6.816, 2.82, 18.557], [5.224, 0.119, 13.277], [4.475, 2.593, 22.282], [9.728, 6.555, 22.667], [0.978, 9.316, 20.897], [2.728, 3.742, 22.719], [7.899, 8.042, 16.922], [6.226, 1.3, 22.653], [0.947, 1.228, 15.954], [2.729, 10.431, 21.176], [0.971, 1.345, 20.697], [6.23, 10.431, 21.18], [4.474, 1.34, 20.696], [9.892, 7.779, 18.934], [9.73, 10.435, 21.183], [9.73, 8.998, 22.714], [3.156, 6.097, 14.531], [4.48, 9.314, 20.891], [7.979, 1.344, 20.7], [4.48, 7.847, 22.286], [9.472, 0.501, 15.46], [8.164, 6.776, 18.552], [0.976, 2.593, 22.287], [9.18, 4.031, 16.157], [6.223, 3.742, 22.709], [0.746, 6.102, 18.449], [6.384, 9.363, 17.366], [1.395, 5.269, 14.304], [7.981, 7.847, 22.287], [6.527, 0.047, 18.966], [6.227, 5.182, 21.186], [2.727, 5.182, 21.192], [4.622, 6.984, 18.634], [0.948, 7.248, 15.12], [0.979, 7.849, 22.292], [9.727, 1.302, 22.657], [9.554, 6.078, 16.969], [2.042, 0.094, 18.704], [7.822, 4.294, 12.872], [9.729, 5.185, 21.193], [7.982, 6.593, 20.704], [0.624, 9.227, 18.284], [9.836, 0.245, 19.046], [8.872, 9.442, 14.384], [7.979, 4.067, 20.9], [7.983, 9.316, 20.894], [4.494, 8.461, 17.318], [2.729, 6.554, 22.663], [10.347, 9.369, 16.5], [2.724, 1.3, 22.647], [0.978, 4.068, 20.905], [6.232, 6.551, 22.657], [2.941, 7.526, 15.82], [1.54, 0.977, 13.401], [4.474, 4.064, 20.894], [7.977, 2.596, 22.286], [9.726, 3.744, 22.719], [0.961, 1.769, 18.556], [9.699, 2.587, 17.662], [0.975, 6.596, 20.709], [1.493, 5.043, 16.779], [8.087, 7.057, 14.222], [5.958, 9.648, 12.081], [4.028, 6.004, 16.983], [0.916, 5.448, 12.417], [9.739, 5.134, 14.556], [4.828, 1.599, 12.773], [4.528, 3.513, 17.109], [7.183, 8.668, 12.243], [9.02, 1.839, 12.174], [8.612, 5.754, 13.38], [7.915, 8.473, 13.574], [6.085, 4.044, 17.634], [1.855, 7.721, 17.76], [8.95, 2.46, 14.787], [8.59, 2.849, 13.231], [3.069, 4.471, 17.497], [8.077, 7.709, 11.292]]}, "structure_after_r2SCAN": {"cell_angstrom": [10.5, 10.5, 28.0], "elements": "Si O O Si O O Si O O O O O O O O O O O Si Si O Si O O O O Si Si O O Si O O Si Si O Si O Si Si O O O O Si Si O O O O O O O Si Si O O O Si Si Si O O Si O O O Si O O O Si O O O O Hf O O O O Hf O O O O Hf O O O O O O Hf O Hf O O Hf O O O O Hf Hf Hf Hf Hf O Hf Hf Hf Hf O Hf Hf Hf O Hf O O O O Hf O Hf O O O O O O O O O O Hf O O Hf O Hf O O O O Be O O O Be O O O Be Be Ge O O Be Ge Be", "tags": "001001101000110110010000100110111011001001111000011011011100100101110101111211211112112222121222212212221121211121221122111221112212122211222112111111111111111111", "positions_angstrom": [[9.808, 4.388, 6.076], [6.827, 3.411, 7.87], [9.154, 6.63, 11.975], [0.954, 9.727, 6.524], [6.502, 7.398, 5.528], [4.968, 6.634, 9.877], [3.003, 4.505, 9.253], [2.878, 5.903, 8.432], [8.373, 7.704, 9.827], [0.759, 0.532, 5.538], [5.803, 4.938, 6.08], [9.678, 7.114, 7.532], [5.5, 5.553, 12.288], [5.216, 9.94, 10.686], [9.866, 4.404, 7.691], [3.027, 8.303, 9.388], [3.59, 1.429, 11.653], [4.779, 7.23, 7.365], [6.358, 0.833, 6.512], [4.583, 10.375, 14.547], [8.28, 4.0, 5.682], [10.03, 7.358, 5.969], [0.396, 3.266, 5.584], [7.738, 0.859, 7.411], [6.466, 4.106, 10.42], [0.888, 8.255, 5.843], [6.811, 3.658, 6.274], [0.107, 6.349, 11.252], [2.359, 9.713, 11.572], [4.859, 0.7, 7.228], [0.028, 4.199, 9.13], [3.428, 7.314, 11.816], [5.667, 2.863, 12.684], [3.263, 0.778, 7.662], [5.824, 3.304, 9.155], [3.371, 4.832, 10.825], [3.914, 7.117, 8.708], [10.159, 9.804, 7.546], [4.515, 0.794, 10.28], [6.037, 6.415, 6.723], [4.265, 3.652, 8.689], [8.155, 0.35, 16.551], [5.661, 1.808, 9.786], [1.598, 3.739, 9.101], [4.344, 6.075, 11.277], [0.844, 1.93, 6.389], [7.196, 6.24, 7.882], [6.655, 10.052, 5.531], [10.175, 5.834, 5.402], [0.866, 1.337, 10.931], [10.427, 5.633, 9.841], [2.39, 1.992, 6.952], [0.914, 7.727, 10.988], [2.025, 0.743, 11.845], [7.415, 8.677, 5.925], [3.597, 9.107, 14.552], [9.704, 3.167, 10.041], [3.266, 0.793, 9.265], [9.21, 0.554, 8.058], [8.287, 7.394, 8.3], [9.768, 1.718, 10.744], [6.299, 2.237, 5.667], [8.869, 8.301, 5.281], [2.438, 8.254, 10.915], [10.222, 1.77, 7.588], [7.519, 4.726, 16.466], [3.694, 1.282, 14.662], [6.359, 4.16, 12.061], [7.6, 8.695, 7.568], [9.129, 0.633, 9.691], [2.43, 9.941, 7.192], [2.109, 1.734, 14.668], [6.11, 5.318, 18.633], [1.981, 3.302, 14.418], [5.725, 10.326, 15.643], [6.281, 8.92, 22.438], [8.15, 1.3, 18.326], [2.467, 2.967, 18.078], [2.783, 8.922, 22.44], [9.642, 5.102, 18.867], [2.818, 5.415, 18.808], [9.616, 7.648, 15.326], [6.476, 7.757, 18.629], [4.528, 6.517, 20.436], [6.89, 2.729, 18.179], [5.361, 0.146, 13.119], [4.526, 2.519, 22.012], [9.779, 6.481, 22.397], [1.03, 9.241, 20.627], [2.78, 3.668, 22.449], [8.037, 8.039, 16.71], [6.277, 1.226, 22.383], [1.144, 1.282, 15.937], [2.78, 10.356, 20.906], [1.022, 1.271, 20.427], [6.282, 10.357, 20.91], [4.526, 1.266, 20.426], [9.954, 7.718, 18.732], [9.781, 10.361, 20.913], [9.781, 8.924, 22.444], [3.25, 6.056, 14.319], [4.531, 9.239, 20.621], [8.03, 1.27, 20.43], [4.531, 7.773, 22.016], [9.577, 0.497, 15.235], [8.237, 6.689, 18.265], [1.027, 2.519, 22.017], [9.352, 4.086, 16.074], [6.274, 3.668, 22.439], [0.826, 6.059, 18.226], [6.468, 9.293, 17.141], [1.485, 5.243, 14.12], [8.032, 7.773, 22.017], [6.618, -0.02, 18.715], [6.278, 5.108, 20.916], [2.778, 5.108, 20.922], [4.655, 6.933, 18.394], [1.069, 7.228, 14.904], [1.03, 7.775, 22.022], [9.778, 1.228, 22.387], [9.749, 6.143, 16.744], [2.158, -0.022, 18.523], [7.837, 4.307, 12.837], [9.78, 5.111, 20.923], [8.033, 6.519, 20.434], [0.701, 9.156, 18.095], [9.916, 0.172, 18.78], [8.953, 9.453, 14.18], [8.03, 3.993, 20.63], [8.034, 9.242, 20.624], [4.564, 8.413, 17.072], [2.78, 6.48, 22.393], [10.491, 9.402, 16.271], [2.776, 1.226, 22.378], [1.029, 3.994, 20.635], [6.283, 6.477, 22.387], [3.051, 7.51, 15.581], [1.494, 0.912, 13.39], [4.525, 3.99, 20.624], [8.028, 2.522, 22.016], [9.777, 3.67, 22.449], [1.109, 1.68, 18.183], [9.796, 2.545, 17.493], [1.026, 6.522, 20.439], [1.515, 4.907, 16.557], [8.129, 7.061, 14.126], [6.006, 9.656, 11.943], [4.057, 5.961, 16.754], [0.97, 5.433, 12.261], [9.826, 5.126, 14.402], [4.826, 1.647, 12.763], [4.633, 3.511, 16.762], [7.193, 8.653, 12.159], [9.041, 1.838, 12.176], [8.657, 5.743, 13.294], [7.936, 8.468, 13.47], [6.16, 4.036, 17.385], [1.933, 7.659, 17.527], [9.042, 2.515, 14.732], [8.628, 2.895, 13.19], [3.142, 4.401, 17.242], [8.095, 7.689, 11.257]]}, "run_times": ["melt and quench of 2 cells with the learned potential PET-MAD, 64 runs (162 atoms): 2,275 to 5,627 s each on 4 vCPUs (AMD EPYC, Intel Xeon).", "r²SCAN relaxation, 128 runs (162 atoms): 109 to 960 s each on 16 vCPUs (AMD EPYC, Intel Xeon).", "HSE06 single point, 4 runs (162 atoms): 334 to 816 s each on 16 vCPUs (AMD EPYC, Intel Xeon)."]}